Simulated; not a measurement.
{"formula": "Ca4ZrTi3Si4O20", "space_group": "P-1", "property": "spin–orbit splittings at the band edges", "method": {"name": "r²SCAN with spin–orbit coupling", "program": "dft", "known_error": "In our tests on 11 semiconductors with no atom heavier than tellurium, r²SCAN's split-off energies were typically 5% under the measured ones (in Carrier and Wei, arXiv:cond-mat/0403409), while its gaps are usually too narrow, and its spin splittings have had only one test against measurement (Sakano et al., arXiv:1205.3005)."}, "notes": ["The bands, and so the gap, were made self-consistent with spin–orbit coupling, with no atom moved.", "The crystal has an inversion, which with time reversal keeps every level twofold, so no band's spins are split.", "But for a few atoms, the crystal's cell is nearly 2 copies of a smaller one. The smaller cell's bands and phonon branches are folded into this one's zone, so a gap may be direct, or a state or mode lie at Γ, only by that folding.", "Coordinates of k are in the reciprocal axes of the conventional cell.", "The remaining notes are on the crystal's structure and ground state.", "In a wide-gap oxide of Ti, V, Nb, Ta, Mo or W, the gap in r²SCAN is typically 0 to 15% below the measured edge of absorption, by our tests."], "values": {"r²SCAN_gap_without_the_coupling_eV": 3.59, "r²SCAN_gap_with_the_coupling_eV": 3.59, "valence_top_at": "near k = (0.08, 0.37, 0.37)", "conduction_bottom_at": "Γ", "valence_spin_splitting_meV": 0, "valence_spin_splitting_coefficient_α_eV_Å": 0, "conduction_spin_splitting_meV": 0, "conduction_spin_splitting_coefficient_α_eV_Å": 0}, "structure": {"cell": {"a": 5.425, "b": 5.526, "c": 13.159, "alpha": 92.05, "beta": 92.8, "gamma": 106.16}, "sites": [["Ca", "2i", 0.0343, 0.6913, 0.372], ["Ca", "2i", 0.4828, 0.811, 0.1501], ["Zr", "1a", 0, 0, 0], ["Ti", "1h", 0.5, 0.5, 0.5], ["Ti", "2i", 0.2501, 0.2476, 0.2541], ["Si", "2i", 0.1946, 0.5588, 0.8676], ["Si", "2i", 0.3065, 0.9455, 0.62], ["O", "2i", 0.0901, 0.5037, 0.1937], ["O", "2i", 0.0954, 0.9541, 0.7047], ["O", "2i", 0.2185, 0.059, 0.1334], ["O", "2i", 0.2135, 0.3379, 0.9433], ["O", "2i", 0.2453, 0.6764, 0.5542], ["O", "2i", 0.2576, 0.8277, 0.932], ["O", "2i", 0.2901, 0.1719, 0.5461], ["O", "2i", 0.3023, 0.4417, 0.3771], ["O", "2i", 0.4003, 0.5462, 0.7816], ["O", "2i", 0.4125, 0.9919, 0.3172]], "relaxed_in": "r²SCAN", "starting_structure": "a calculated one from the Materials Project"}, "ground_state": {"method": "r²SCAN", "program": "dft", "energy_above_hull_meV_per_atom": 6, "magnetic_order": "none"}, "notes_on_the_results": {"notes": ["Without the coupling, neither edge is a threefold level that lies clear of the other bands, so no split-off energy is given."]}, "run_times": {"this_property": ["r²SCAN+SOC single point with band energies (32 atoms, 30 k-points, with a search for the band edges over many further k-points): 59 s on 16 vCPUs (AMD EPYC)."]}}